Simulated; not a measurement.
{"formula": "BiScO3", "space_group": "R3c", "property": "point defect", "of": {"defect": "interstitial O"}, "method": {"name": "HSE06 supercell at one k-point, with the atoms held where r²SCAN left them after a search in PBEsol, and corrected for its size", "program": "VASP 6.6.1, with our DFT code for the band gap and the permittivities, and pydefect 0.10.1 for the correction"}, "notes": ["Charges from +2 to −2 were calculated, in a supercell of 60 atoms whose images lie 10.0 Å apart. There, at one mean-value k-point, away from Γ, VASP relaxed 16 defect structures with PBEsol, and then, with r²SCAN, the best at each charge that the defect held. A relaxation stops, often at its first step in the second functional, once it is predicted to gain under 4 meV more in the first or 8 meV in the second, and that gain is counted. One that runs out of steps may have up to 50 meV left. The size correction (after Kumagai and Oba) uses a static permittivity of 26 to 40 by axis.", "Only its likeliest places were calculated, so a lower one may have been missed. Only the nearest neighbours are listed, so longer bonds may be left out.", "In such a compound of Bi, HSE06's gap may be too wide as well as too narrow, and the levels' depths err with it.", "The remaining notes are on the crystal's structure and ground state.", "With spin–orbit coupling a gap in r²SCAN is usually too narrow, so it needn't be nearer the real one than the gap without."], "caution": "Some of these results are doubtful; see the notes after them.", "structure": {"cell": {"a": 5.756, "c": 14.423}, "sites": [["Bi", "6a", 0, 0, 0], ["Sc", "6a", 0, 0, 0.2148], ["O", "18b", 0.1013, 0.359, 0.2772]], "relaxed_in": "r²SCAN", "starting_structure": "a calculated one from the Materials Project"}, "values": {"host_band_gap_eV": 4.29, "stable_charges": null, "transition_levels": [{"charges": "+2/0", "above_valence_band_eV": null, "below_conduction_band_eV": null}, {"charges": "0/-2", "above_valence_band_eV": 1.72, "below_conduction_band_eV": 2.57}]}, "ground_state": {"method": "r²SCAN", "program": "our DFT code", "energy_above_hull_meV_per_atom": 27, "magnetic_order": "none"}, "notes_on_the_results": {"notes": ["VASP then ran HSE06 on six of the defect's structures and on the perfect cell, with the atoms held. Those are the states that were stable in r²SCAN or might become so, and the hybrid hasn't tested any other charge. The valence-band top is the perfect cell's highest level, moved by r²SCAN's step from its k-point to the true top, and the gap of 4.3 eV is HSE06's by our DFT code. These values leave out spin–orbit coupling, which narrows the ground state's gap by 0.46 eV.", "The study in r²SCAN has these doubts. At a charge of +2, but for the move of the valence-band top to HSE06's, holes are bound hardly more deeply than in the perfect crystal, if at all, and may lie on the host. So that charge isn't counted. Whether a charge more positive than 0 is stable isn't known, since that turns on an energy that this method can't give. The hybrid ran only on its structures, so a level beside a charge of +2 isn't settled here either.", "As the Fermi level rises through the gap, the defect's charge seems to go from +2 to 0, then −2. (+2/0) isn't settled, and came out 0.88 eV above the valence-band top and 3.41 eV below the conduction-band bottom. It takes more than one electron at once (negative U), and there the charge +1 lies 0.20 eV higher. (0/−2) lies 1.72 eV above the valence-band top and 2.57 eV below the conduction-band bottom. It takes more than one electron at once (negative U), and there the charge −1 lies 0.50 eV higher.", "Counting from the valence-band top, the study from r²SCAN's energies, in the same gap, has (+2/0) at 0.91 eV; (0/−2) at 1.55 eV. Not all of that study's levels are settled.", "At a charge of −2, it has 2 Sc at 2.13 to 2.21 Å, 2 Bi at 2.23 to 2.35 Å and 3 O at 2.41 to 2.48 Å, and 2 O atoms have moved 0.7 to 0.8 Å away from it. At a charge of 0, it has 1 O at 1.49 Å. At a charge of +2, it has 1 O at 1.46 Å.", "At a charge of +1, HSE06 leaves a force of 1.1 eV/Å, net of any in the perfect cell, on an atom of a localised state that misses being stable by 0.20 eV, so that state might gain up to some tenths of an eV by relaxing.", "Another form of this crystal is 2 meV per atom lower, so this one may be unstable to a distortion that this supercell can't hold.", "The remaining notes are on the crystal's structure and ground state.", "Without spin–orbit coupling, a wide gap in r²SCAN of an oxide of Bi is typically within about 10% of the measured edge of absorption."], "on_the_method": {"known_error": "This sort of defect wasn't checked systematically, but donors' levels deeper than 0.1 eV were 0.3 eV from measured ones on average, and anion vacancies' 0.5 eV."}}, "run_times": {"this_property": ["Our DFT code, r²SCAN single point (10 atoms, 4×4×4 k-mesh): 10 s on 4 vCPUs (Intel Xeon).", "Our DFT code, HSE06 single point with band energies (10 atoms, 50 k-points, bands at 4 k-points): 23 s on 16 vCPUs (AMD EPYC).", "Our DFT code, r²SCAN single point with band energies (10 atoms, 5×5×5 k-mesh, bands at 4 k-points): 6 s on 4 vCPUs (AMD EPYC 9R45).", "Our DFT code, r²SCAN DFPT Γ-point phonons, permittivity and Born charges with their ground state (10 atoms, 4×4×4 k-mesh, further k-points of its own for the field's response): 18 s on 16 vCPUs (AMD EPYC).", "pydefect, finite-size charge corrections, 26 runs: 2 to 3 s each on 4 vCPUs, summing to 54 s.", "Its runs, timed or not, include those on the perfect crystal, and the semilocal search for the defect's structures."]}}